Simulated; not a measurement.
{"formula": "LiVP2O7", "space_group": "P2_1", "property": "relaxed structure and formation energy", "method": {"name": "r²SCAN+U (U = 1 eV on V)", "program": "dft", "known_error": "On oxides and halides with a U in our tests, it missed measured formation enthalpies by 0.03 eV per atom and volumes by 1% on average. Its competing phases and elements may have used any of our builds. Put on one zero, their energies agreed within 0.13 meV per atom in nine of ten, but about one magnetic run in fifty ended in another state."}, "notes": ["A learned potential took the relaxation's first steps, and DFT finished it. No distortion of lower symmetry was looked for, except any that an order of spins or orbitals brings, so the crystal may be unstable against one.", "The hull is built from a list of measured and predicted phases of these elements, in the same method. Most of those were relaxed by a learned potential and then loosely by DFT, which in a few left the potential's cell as it was.", "The energies of the metals with a U, and of O₂, F₂ and Cl₂, each have a shift that is fitted to measured formation enthalpies.", "A label such as P1 counts that element's sites, in the structure's order.", "The formation energy is relative to bcc Li, V's fitted energy, black P (measured enthalpies usually start from red P or else from white P, which lies higher) and O₂'s fitted energy.", "In our tests on oxides, the gap in r²SCAN with a U missed measured ones by 0.5 eV on average, and was about as often too wide as too narrow.", "r²SCAN+U can choose the wrong magnetic order, or give one to a crystal that really has none."], "caution": "Some of these results are doubtful; see the notes after them.", "structure": {"cell": {"a": 4.819, "b": 8.16, "c": 6.989, "beta": 108.83}, "sites": [["Li", "2a", 0.1733, 0, 0.1685], ["V", "2a", 0.2143, 0.359, 0.2275], ["P", "2a", 0.213, 0.0733, 0.5853], ["P", "2a", 0.4025, 0.6798, 0.0244], ["O", "2a", 0.0506, 0.5345, 0.3505], ["O", "2a", 0.1341, 0.1586, 0.3827], ["O", "2a", 0.1885, 0.8229, 0.9809], ["O", "2a", 0.2477, 0.516, 0.0072], ["O", "2a", 0.3898, 0.1819, 0.0999], ["O", "2a", 0.3997, 0.9216, 0.5888], ["O", "2a", 0.4058, 0.2064, 0.7439]], "relaxed_in": "r²SCAN+U (U = 1 eV on V)", "before_relaxation": {"source": "a calculated one from the Materials Project", "space_group": "P2_1", "cell": {"a": 4.899, "b": 8.32, "c": 7.047, "beta": 108.29}, "sites": [["Li", "2a", 0.1731, 0, 0.1673], ["V", "2a", 0.2122, 0.3576, 0.2276], ["P", "2a", 0.2214, 0.0718, 0.5862], ["P", "2a", 0.3994, 0.678, 0.0254], ["O", "2a", 0.0373, 0.5303, 0.3474], ["O", "2a", 0.1382, 0.1575, 0.3849], ["O", "2a", 0.1857, 0.8185, 0.9846], ["O", "2a", 0.248, 0.5151, 0.0078], ["O", "2a", 0.3959, 0.182, 0.1009], ["O", "2a", 0.4092, 0.9241, 0.5849], ["O", "2a", 0.4103, 0.2041, 0.7442]]}}, "values": {"formation_energy_eV_per_atom": -2.587, "energy_above_hull_meV_per_atom": 0, "band_gap_eV": 1.7, "gap_is_direct": false, "least_direct_gap_eV": 1.77, "density_g_per_cm3": 2.96, "volume_Å3_per_atom": 11.82, "magnetic_order": "ferromagnetic", "kind_of_order_is_decided_in_this_method": true, "net_moment_μB_per_formula_unit": 2.0, "dimensions_of_bonding": 3, "is_polar": true, "nearest_neighbours_Å": {"P–O": 1.51, "Li–O": 1.96, "V–O": 1.96}, "neighbours": {"Li": "4 O at 1.96 to 2.03 Å [LiO₄, with angles of 83 to 172°]", "V": "6 O at 1.96 to 2.07 Å [VO₆ octahedron, angles 81 to 100°]", "P1 and P2": "4 O at 1.51 to 1.61 Å", "O1 and O6": "1 P at 1.51 to 1.53 Å and 1 V at 1.96 Å (P–O–V 131 to 141°)", "O2, O3, O4 and O5": "1 P at 1.51 to 1.52 Å, 1 Li at 1.96 to 2.03 Å and 1 V at 2.02 to 2.07 Å", "O7": "2 P at 1.60 and 1.61 Å (128° apart)"}, "shortest_distances_of_other_pairs_Å": {"Li–V": 2.96}, "lowest_mixture_of_other_formulas": [{"formula": "Li9V3(PO4)2(P2O7)3", "space_group": "P-3c1", "share_of_atoms": 0.405, "formation_energy_eV_per_atom": -2.604, "structure_is_from": "the Materials Project"}, {"formula": "LiV2P5O16", "space_group": "Pc", "share_of_atoms": 0.397, "formation_energy_eV_per_atom": -2.516, "structure_is_from": "the Materials Project"}, {"formula": "VPO4", "space_group": "Cmcm", "share_of_atoms": 0.198, "formation_energy_eV_per_atom": -2.574, "structure_is_from": "the Materials Project"}], "energy_above_that_mixture_meV_per_atom": -24}, "measured": ["The measured voltage against the metal of its Li atoms is 4.1 V, from LiVP₂O₇ to about Li₀.₅VP₂O₇, by cycling in lithium cells, on a powder (Uebou et al., Solid State Ionics, 2002)."], "notes_on_the_results": {"notes": ["Through its 4 O, Li shares edges with 2 V, and corners with 4 P. Through its 6 O, V shares edges with 2 Li, and corners with 6 P. Through its 4 O, P1 shares corners with 1 Li, 3 V and 1 P (P–O–P 128°). Through its 4 O, P2 shares corners with 3 Li, 3 V and 1 P (P–O–P 128°).", "Another structure of this formula, one from the Materials Project in space group C2/c, lies 4 meV per atom above the crystal, which counts as a tie, and its volume is about 7% smaller.", "Occupations of the d shells' natural orbitals, out of 1 for each spin, with U = 1 eV on V: V, majority 0.99 × 2, 0.24, 0.19, 0.14 and minority 0.20, 0.18, 0.10, 0.06 × 2.", "The electrons with a U may settle in several states, and this is the lowest that a search found in this cell.", "The band gap is indirect, from the zone-boundary point k = (0.5, 0, −0.5) to a point near k = (0.08, 0, −0.34). Both edges of the gap belong to the majority spin. The least direct gap within one spin lies at a point near k = (0.33, 0, −0.47). Here k is in the reciprocal axes of the conventional cell."]}, "run_times": {"relaxation_and_ground_state": ["The learned potential PET-OMat, first guess at the structure, which DFT may not use (22 atoms): 9 s on 4 vCPUs (AMD EPYC).", "r²SCAN+U single point, 6 runs (22 atoms): from 15 s (40 k-points, light settings) to 36 s (40 k-points, spin-polarised) on 4 vCPUs (AMD EPYC), summing to 2.4 min.", "r²SCAN+U single point, 15 runs (spin-polarised): from 10 s (22 atoms, 48 k-points, light settings) to 1.9 min (44 atoms, 72 k-points) on 16 vCPUs (AMD EPYC), summing to 6.2 min.", "r²SCAN+U search for the lowest filling of the orbitals, 2 runs (22 atoms, 12 k-points, spin-polarised, light settings): 20 to 52 s each on 4 vCPUs (AMD EPYC).", "r²SCAN+U relaxation (22 atoms, 40 k-points, spin-polarised, 6 steps): 31 s on 16 vCPUs (AMD EPYC).", "r²SCAN+U single point with band energies, 3 runs (22 atoms, 144 k-points, spin-polarised): from 28 s (bands at 10 k-points) to 49 s (bands at 109 k-points) on 16 vCPUs (AMD EPYC), summing to 1.9 min.", "Together these used 2.6 vCPU-hours."]}}